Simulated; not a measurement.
{"formula": "Bi2AlSe4Br", "space_group": "C2/m", "property": "refractive index and optical absorption", "method": {"name": "r²SCAN+rVV10 by independent particles, moved to HSE06's gap, without excitons, local fields, phonons or spin–orbit coupling", "program": "dft", "known_error": "In our tests on 54 crystals with direct gaps over 1.2 eV, it missed the refractive index measured below the gap by 3% on average, while Abbe numbers were about a quarter too high, and absorption near the edge was often only half the measured."}, "notes": ["Local fields would lower the index and the absorption most for light polarised perpendicular to its layers. In our tests on four layered semiconductors, that index less the one within the layers was 0.2 to 0.6 too high, so a large birefringence may be half the real one, and a small one many times too small or of the wrong sign. If p, d or f levels of Bi form a band edge, spin–orbit coupling mixes them, which can brighten a weak or forbidden transition, though not one that parity forbids, and can shrink the spread between polarisations.", "The onsets share the error of HSE06's gap. In our tests on 56 compounds of Tl, Pb or Bi, HSE06 without spin–orbit coupling missed the measured gap by 0.5 eV on average, and was usually too wide.", "Coordinates of k are in the reciprocal axes of the conventional cell.", "The remaining notes are on the crystal's structure and ground state.", "Without spin–orbit coupling, the gap in r²SCAN+rVV10 of a compound of Pb, Bi or Po can be far wider than the real one, as it is in PbTe and Bi₂Te₃.", "With spin–orbit coupling a gap in r²SCAN+rVV10 is usually too narrow, so it needn't be nearer the real one than the gap without."], "caution": "Some of these results are doubtful; see the notes after them.", "values": {"refractive_index_at_long_wavelengths": 3.17, "electronic_permittivity": 10.0, "refractive_index_at_589_nm": 3.7, "refractive_index_at_589_nm_by_polarisation": {"nearly perpendicular to the ab plane": 3.46, "along b": 3.76, "at 5° from a": 3.87}, "birefringence_at_long_wavelengths": 0.233, "birefringence_at_589_nm": 0.41, "abbe_number": null, "onset_of_direct_absorption_at_1_per_μm_eV": 2.21, "onset_above_band_gap_eV": 0.33, "onset_of_direct_absorption_at_10_per_μm_eV": 2.7, "direct_absorption_at_589_nm_per_μm": 0.49, "efficiency_of_an_ideal_solar_cell_0.5_μm_thick_by_direct_absorption_percent": 16.6}, "structure": {"cell": {"a": 12.704, "b": 3.918, "c": 9.482, "beta": 117.97}, "sites": [["Bi", "4i", 0.2062, 0, 0.7476], ["Al", "2a", 0, 0, 0], ["Se", "4i", 0.1553, 0, 0.2926], ["Se", "4i", 0.3895, 0, 0.06], ["Br", "2d", 0, 0.5, 0.5]], "relaxed_in": "r²SCAN+rVV10", "starting_structure": "a calculated one, made by putting other elements into a structure from the Materials Project or the Crystallography Open Database and relaxing it with the learned potential PET-OMat"}, "ground_state": {"method": "r²SCAN+rVV10", "program": "dft", "energy_above_hull_meV_per_atom": 20, "magnetic_order": "none"}, "notes_on_the_results": {"notes": ["Every transition is moved up by 0.29 eV, which makes the least direct gap 1.97 eV, as in HSE06. The band gap in HSE06 is 1.88 eV, and without phonons nothing is absorbed between the two.", "The transition across r²SCAN+rVV10's least direct gap, at a point near k = (0.38, 0, −0.37), is weak: its Kane energy 2|p|²/m is 0.44 eV, as a mean over polarisations. The first transition at that point whose mean Kane energy is 1 eV or more lies 1.10 eV higher.", "Some polarisation reaches 1 per μm at 2.05 eV, and at 2.53 eV all of them do, a spread of 0.48 eV. The first polarisation lies at 25° from a and the last along b, 90° apart.", "Up to 9 eV, the mean ε₂, smoothed by 0.1 eV, has peaks of 21 at 4.1 eV and 5.2 at 7.8 eV.", "Light of 589 nm lies above the direct gap, so the index there is the real part of a complex one, which we haven't tested and which can change fast with the wavelength. The mean index rises by 0.6021 from 656 to 486 nm, for an Abbe number of 4.5, which doesn't count, since the crystal absorbs at or near those wavelengths.", "Sunlight (AM1.5G) offers 17.5 mA/cm² above the band gap of 1.88 eV, of which a film 500 nm thick on a mirror, with no reflection at its front, absorbs 11.5 by direct transitions. With only the radiative loss of a perfect absorber with that gap, a film's efficiency would be 16.6%.", "Spin–orbit coupling, which is left out, narrows the least direct gap by 0.31 eV, and may move the onsets by as much. The absorption at 589 nm could then be much stronger. A solar cell's efficiency could be far from this one."]}, "run_times": {"this_property": ["HSE06 single point with band energies (8 atoms, 54 k-points, bands at 7 k-points): 9 s on 16 vCPUs (AMD EPYC).", "r²SCAN+rVV10 single point with independent-particle optics (8 atoms, 108 k-points, 91 bands, k·p interpolation between the k-points): 70 s on 4 vCPUs (AMD EPYC).", "r²SCAN+rVV10 single point with independent-particle optics (8 atoms, 108 k-points, 1 k-point for the optics, 15 empty bands): 29 s on 4 vCPUs (AMD EPYC).", "Together these used 9.0 vCPU-minutes."]}}